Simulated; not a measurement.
{"formula": "Nd3Ir4Sn13", "space_group": "Pm-3n", "property": "Mössbauer parameters", "of": {"nucleus": "193Ir"}, "method": {"name": "r²SCAN", "program": "our DFT code", "known_error": "These runs use's own PAW data, which differ from the ground state's."}, "notes": ["Spin–orbit coupling is left out, which can move the gradients at and beside Ir and Sn. In our tests it moved some heavy elements' by next to nothing, and Bi's in Bi₂Se₃ by over half.", "The remaining notes are on the crystal's structure and ground state.", "Nd is calculated as trivalent, with its 4f electrons held in the core, so their moment and levels are left out. Its PAW file is pslibrary's, regenerated with an added f projector that was set by agreement with VASP.", "The ground state's values with spin–orbit coupling are our DFT code's without it, plus the changes that VASP finds in r²SCAN, since our DFT code can't add it with our PAW files that hold 4f electrons in the core."], "structure": {"cell": {"a": 9.763}, "sites": [["Nd", "6c", 0.25, 0, 0.5], ["Ir", "8e", 0.25, 0.25, 0.25], ["Sn", "2a", 0, 0, 0], ["Sn", "24k", 0, 0.1522, 0.3061]], "relaxed_in": "r²SCAN", "starting_structure": "a calculated one from the Materials Project"}, "values": {"sites": {"Ir": {"isomer_shift_mm_per_s": -0.6, "quadrupole_splitting_mm_per_s": 0.68, "Vzz_1e21_V_per_m2": 4.43, "asymmetry": 0, "Vzz_axis": "along ⟨111⟩"}}}, "ground_state": {"method": "r²SCAN", "program": "our DFT code", "energy_above_hull_meV_per_atom": 0, "magnetic_order_without_4f_moments": "none"}, "notes_on_the_results": {"notes": ["The parameters are for atoms at rest. Velocities are for the γ ray of 73 keV. The splitting has the sign of eQVzz, for the ground level's tabulated quadrupole moment Q of +751 mb (Stone, IAEA, INDC(NDS)-0833, 2021).", "By Löwdin's projections in our DFT code, Ir's d orbitals hold 8.20 electrons, and dxy + dx²−y² − (dxz + dyz)/2 − dz² is +0.08, with z along the axis of Vzz. These counts move charge from anions to cations, so they compare only between sites with like neighbours, and to about 0.03 electron. A positive imbalance makes Vzz more positive, but uneven p orbitals, which aren't counted, often outweigh it.", "The isomer shift is against Ir metal, from the density at the nucleus by a straight line that is fitted to the measured shifts of 7 sites. So few sites make the known error itself unsure, and five of them are complex ions, which we calculated in salts of our own choice. Any hyperfine field from the 4f moments of Nd is left out."]}, "run_times": {"this_property": ["Our DFT code, r²SCAN single point with electric field gradients (40 atoms, 108 k-points): 91 s on 4 vCPUs (Intel Xeon).", "Our DFT code, r²SCAN single point with electric field gradients on a coarser k-mesh as a check (40 atoms, 54 k-points): 66 s on 4 vCPUs (Intel Xeon).", "Our DFT code, r²SCAN single point (40 atoms, 5×5×5 k-mesh): 52 s on 16 vCPUs (Intel Xeon).", "Together these used 24 vCPU-minutes."]}}